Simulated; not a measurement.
{"formula": "KAcTe2", "space_group": "P6_3/mmc", "property": "orbital make-up of the electronic states", "method": {"name": "r²SCAN+rVV10, with Löwdin's projections of the states", "program": "our DFT code", "known_error": "In our tests on 61 crystals, our DFT code and VASP agreed within 0.05 eV on a centre and 1 point on a share nine times in ten, but another choice of orbitals often changes a share by 10 to 60% of itself, and typically moves a centre by 0.1 eV, or by 0.3 for an early metal's d and 0.7 for a metal's p."}, "notes": ["Our DFT code projects the states on free atoms' orbitals, made orthogonal by Löwdin's method, and our own script averages over energy, so counts and shares are approximate.", "A shell's centre is the mean energy of the middle 80% of its filled states, over all its element's atoms, and its marks are the means around their 10% and 90% points. Its count includes its share of the bonds, so a formally empty shell has one too.", "Energies are from the valence-band top, and states are counted down to −12 eV, or −17 for K 3p, Ac 6d, Te 5s and Te 5p. A shell may have gaps between its marks, so its centre is a mean and needn't be a level. Weight in a distant band can pull a mark far out, and the centre too.", "The shares of the highest filled and the lowest empty state are means over any states that are degenerate with them. Those within 0.3 eV can differ, since a flatter band nearby can outweigh that state.", "The rest of the states lies in shells that aren't named, such as most elements' outer s, or in no orbital, as between the atoms. Most metals' empty p shells aren't projected on, so their neighbours' counts and shares take in part of that weight.", "The d shell of Ac is wide enough to take in part of the neighbours' states, so its weight in the filled states can be too high.", "The f shell of Ac is empty in the free atom, so its count is mixed in from other states, and its weight in the filled states depends much on the projection.", "These states are calculated without spin–orbit coupling, which would split Te 5p.", "The remaining notes are on the crystal's structure and ground state.", "The gap in r²SCAN+rVV10 is typically 20 to 30% too narrow, by our tests.", "With spin–orbit coupling a gap in r²SCAN+rVV10 is usually too narrow, so it needn't be nearer the real one than the gap without."], "values": {"filled_shells": {"K 3p": {"electrons_per_atom": 6.0, "centre_eV": -13.43, "lower_mark_eV": -13.5, "upper_mark_eV": -13.4}, "Ac 6d": {"electrons_per_atom": 1.8, "centre_eV": null, "lower_mark_eV": null, "upper_mark_eV": -0.8}, "Ac 5f": {"electrons_per_atom": 0.4, "centre_eV": -1.74, "lower_mark_eV": -9.2, "upper_mark_eV": -0.3}, "Te 5s": {"electrons_per_atom": 1.7, "centre_eV": -9.5, "lower_mark_eV": -9.9, "upper_mark_eV": -9.3}, "Te 5p": {"electrons_per_atom": 4.7, "centre_eV": -1.13, "lower_mark_eV": -2.1, "upper_mark_eV": -0.4}}, "shares_within_0.3_eV_of_the_valence_band_top_percent": {"Te 5p": 88, "Ac 5f": 7, "Ac 6d": 2, "the rest": 2}, "shares_within_0.3_eV_of_the_conduction_band_bottom_percent": {"Ac 6d": 77, "Te 5p": 8, "Ac 5f": 2, "the rest": 13}, "shares_of_the_highest_filled_state_percent": {"Te 5p": 91, "Ac 5f": 7, "the rest": 2}, "shares_of_the_lowest_empty_state_percent": {"Ac 6d": 80, "Te 5p": 7, "the rest": 13}}, "structure": {"cell": {"a": 4.795, "c": 16.511}, "sites": [["K", "2c", "1/3", "2/3", 0.25], ["Ac", "2a", 0, 0, 0], ["Te", "4f", "1/3", "2/3", 0.6126]], "relaxed_in": "r²SCAN+rVV10", "starting_structure": "a calculated one from the Alexandria database"}, "ground_state": {"method": "r²SCAN+rVV10", "program": "our DFT code", "energy_above_hull_meV_per_atom": 14, "magnetic_order": "none"}, "notes_on_the_results": {"notes": ["Part of Ac 6d lies far down, among the s bands, which pull its lower mark down to −9.5 eV, and can pull its centre too, which comes out at −2.29 eV, so neither is given as a value.", "The highest energy at which K 3p holds most of the states is −13.38 eV, and the next band begins 3.30 eV above that.", "The remaining notes are on the crystal's structure and ground state.", "The crystal lies 14 meV per atom above another structure of this formula, one built by analogy with a form of KLaTe₂, in space group R-3m."]}, "run_times": {"this_property": ["Our DFT code, r²SCAN+rVV10 single point with density of states (8 atoms, 108 k-points, 784-point k-mesh for the density of states): 45 s on 16 vCPUs (Intel Xeon)."]}}